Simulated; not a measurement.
{"formula": "Ni3Pt3Sn2", "space_group": "Pmmm", "property": "relaxed structure and formation energy", "method": {"name": "r²SCAN", "program": "our DFT code", "known_error": "On magnetic metals in our tests, it missed measured formation enthalpies by 0.08 eV per atom and volumes by 2% on average. Its competing phases and elements may have used any of our builds. Put on one zero, their energies agreed within 0.13 meV per atom in nine of ten, but about one magnetic run in fifty ended in another state."}, "notes": ["A learned potential took the relaxation's first steps, and DFT finished it. No distortion of lower symmetry was looked for, except any that an order of spins or orbitals brings, so the crystal may be unstable against one.", "The values with spin–orbit coupling rest on a further run, with no atom moved and the spins started along c. All the others leave it out. In our tests on six compounds, our DFT code and VASP differed by 0.01 eV per atom on average in the coupling's effect on the formation energy.", "The hull is built from a list of measured and predicted phases of these elements, in the same method. Most of those were relaxed by a learned potential and then loosely by DFT, which in a few left the potential's cell as it was.", "In our tests the cohesive energies of 22 transition metals missed by 0.4 eV per atom on average, and a compound carries its elements' errors in proportion.", "The states at the Fermi level are averaged over about 0.1 eV.", "A label such as Ni1 counts that element's sites, in the structure's order.", "The formation energy is relative to ferromagnetic fcc Ni, fcc Pt and grey Sn.", "Our list of phases has no other structure of this formula, so none was compared.", "r²SCAN puts grey tin, the reference for Sn, about 0.1 eV per atom too far below white tin, the metal (against the real difference in Mehl et al., arXiv:2010.07168). So a metal's formation energy can be about 0.1 eV too high for each Sn atom, as our fit to measured intermetallics also finds, with a wide scatter. That changes its energy above the hull only where elemental Sn is a competing phase."], "caution": "Some of these results are doubtful; see the notes after them.", "structure": {"cell": {"a": 3.846, "b": 3.915, "c": 7.74}, "sites": [["Ni", "1a", 0, 0, 0], ["Ni", "2r", 0, 0.5, 0.2449], ["Pt", "1c", 0, 0, 0.5], ["Pt", "1f", 0.5, 0.5, 0], ["Pt", "1h", 0.5, 0.5, 0.5], ["Sn", "2s", 0.5, 0, 0.2423]], "relaxed_in": "r²SCAN", "before_relaxation": {"source": "a guess, made by putting other elements into another crystal's structure, and relaxing or resizing it with learned potentials", "space_group": "Pmmm", "cell": {"a": 3.863, "b": 3.902, "c": 7.749}, "sites": [["Ni", "1a", 0, 0, 0], ["Ni", "2r", 0, 0.5, 0.2447], ["Pt", "1c", 0, 0, 0.5], ["Pt", "1f", 0.5, 0.5, 0], ["Pt", "1h", 0.5, 0.5, 0.5], ["Sn", "2s", 0.5, 0, 0.2428]]}}, "values": {"formation_energy_eV_per_atom": -0.296, "energy_above_hull_meV_per_atom": 53, "cohesive_energy_eV_per_atom": 4.99, "band_gap_eV": 0.0, "states_at_fermi_level_per_eV_per_atom": 0.33, "unenhanced_sommerfeld_coefficient_mJ_per_K2_per_mol_of_atoms": 0.78, "density_g_per_cm3": 14.23, "volume_Å3_per_atom": 14.57, "magnetic_order": "antiferromagnetic", "kind_of_order_is_decided_in_this_method": false, "net_moment_μB_per_formula_unit": 0.0, "formation_energy_with_spin_orbit_eV_per_atom": -0.277, "band_gap_with_spin_orbit_eV": 0.0, "states_at_fermi_level_with_spin_orbit_per_eV_per_atom": 0.36, "dimensions_of_bonding": 3, "is_polar": false, "nearest_neighbours_Å": {"Ni–Sn": 2.69, "Ni–Pt": 2.7, "Pt–Pt": 2.74}, "neighbours": {"Ni1": "4 Sn at 2.69 Å, 4 Ni at 2.72 Å and 4 Pt at 2.74 Å [cuboctahedron]", "Ni2": "6 Pt (2 at 2.70, 2 at 2.76 and 2 at 2.78 Å), 2 Ni at 2.72 Å and 4 Sn at 2.74 Å [cuboctahedron]", "Pt1": "4 Pt at 2.74 Å, 4 Sn at 2.77 Å and 4 Ni at 2.78 Å [cuboctahedron]", "Pt2": "8 Ni (4 at 2.70 and 4 at 2.74 Å) and 4 Sn at 2.71 Å [cuboctahedron]", "Pt3": "4 Pt at 2.74 Å, 4 Ni at 2.76 Å and 4 Sn at 2.79 Å [cuboctahedron]", "Sn": "6 Ni (2 at 2.69 and 4 at 2.74 Å) and 6 Pt (2 at 2.71, 2 at 2.77 and 2 at 2.79 Å) [cuboctahedron]"}, "shortest_distances_of_other_pairs_Å": {"Sn–Sn": 3.75}, "lowest_mixture_of_other_formulas": [{"formula": "Ni3Pt", "space_group": "Pm-3m", "share_of_atoms": 0.5, "formation_energy_eV_per_atom": -0.09, "structure_is_from": "the Materials Project"}, {"formula": "PtSn", "space_group": "P6_3/mmc", "share_of_atoms": 0.5, "formation_energy_eV_per_atom": -0.607, "structure_is_from": "the Materials Project"}], "energy_above_that_mixture_meV_per_atom": 53}, "notes_on_the_results": {"notes": ["The relaxed crystal is itself among the listed phases, one built by analogy with a form of Pd₃Pt₃Sn₂.", "The magnetic order is undecided, since the lowest states are too close to rank with confidence. Only some starts reach its moments, and DFT often gives such a metal moments that the real one lacks, so this one's may not be real."]}, "run_times": {"relaxation_and_ground_state": ["The learned potential PET-OMat, first guess at the structure, which DFT may not use (8 atoms): 9 s on 4 vCPUs (AMD EPYC).", "Our DFT code, r²SCAN single point, 12 runs (8 atoms): from 8 s (320 k-points, light settings) to 30 s (294 k-points, spin-polarised, light settings) on 4 vCPUs (AMD EPYC), summing to 3.0 min.", "Our DFT code, r²SCAN single point, 8 runs (16 atoms, spin-polarised): from 13 s (160 k-points, light settings) to 74 s (400 k-points) on 16 vCPUs (AMD EPYC), summing to 3.0 min.", "Our DFT code, r²SCAN relaxation, 2 runs: 7 s (8 atoms, 320 k-points, 5 steps) and 89 s (16 atoms, 400 k-points, spin-polarised, 4 steps) on 16 vCPUs (AMD EPYC).", "Our DFT code, r²SCAN single point with band energies (16 atoms, 400 k-points, bands at 242 k-points, spin-polarised): 1.8 min on 16 vCPUs (AMD EPYC).", "Our DFT code, r²SCAN single point with density of states (16 atoms, 96 k-points, 768-point k-mesh for the density of states, spin-polarised): 45 s on 16 vCPUs (AMD EPYC).", "Our DFT code, r²SCAN+SOC single point with density of states (16 atoms, 96 k-points, 768-point k-mesh for the density of states): 2.3 min on 16 vCPUs (AMD EPYC).", "Together these used 2.7 vCPU-hours."]}}